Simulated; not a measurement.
{"formula": "Zn2Te3O8", "space_group": "C2/c", "property": "lattice thermal conductivity", "of": {"temperature_K": 300}, "method": {"name": "the phonons' Boltzmann equation with three-phonon, four-phonon and isotope scattering, and wave-like tunnelling between branches, on forces from r²SCAN", "program": "The DFT code, phono3py 4.13 and FourPhonon 1.3, with our own scripts for the force constants", "known_error": "In our test of r²SCAN near 300 K on 44 crystals that are bonded in three dimensions, it lay typically 13% above single crystals' measured values and 50% above polycrystals', and one in ten was off by a factor of 2."}, "notes": ["The conductivity is a mean over directions, for the perfect lattice as it is at 0 K, whether or not that survives to this temperature.", "The force constants were fitted to the forces in 70 randomly displaced supercells, with Born charges found by perturbation theory with r²SCAN.", "The strongest bonds set the cubic forces' share, which says little of a loosely held atom.", "The carriers' medians are weighted by the heat that each mode carries, and that of the free path needn't be the product of the other two. These medians follow whichever modes still carry the heat, so more scattering can raise them.", "Branches are counted from the lowest at each wavevector.", "The phonons' mesh has 270 wavevectors, and a listed mode's share of the heat is that of all its equivalent wavevectors together. The modes nearest Γ also stand for the longer waves that the mesh misses, so their shares, and those of the lowest frequencies, depend on the mesh.", "Tunnelling between branches is in the conductivity, and is left out of the shares of the heat and of the medians.", "The grains' walls are taken to scatter every phonon. The values by axis within one grain have the bulk crystal's tunnelling.", "An element's sites are numbered in the order in which the structure lists them.", "Wavevectors q are in the reciprocal axes of the conventional cell.", "The values leave out spin–orbit coupling.", "The remaining notes are on the crystal's structure and ground state.", "The gap in r²SCAN is typically 20 to 30% too narrow, by our tests."], "values": {"conductivity_W_per_m_K": 1.8, "conductivity_by_axis_W_per_m_K": {"a": 2.0, "b": 1.7, "c": 2.0}, "principal_conductivities_W_per_m_K": [1.5, 1.7, 2.3], "isotopically_pure_conductivity_W_per_m_K": 1.8, "conductivity_in_100_nm_grains_W_per_m_K": 1.5, "conductivity_by_axis_within_one_100_nm_grain_W_per_m_K": {"a": 1.7, "b": 1.4, "c": 1.7}, "frequency_below_which_heat_is_carried_in_100_nm_grains_cm-1": {"50%": 47, "90%": 276}, "percent_of_heat_by_the_lowest_three_branches_in_100_nm_grains": 54, "lattice_thermal_diffusivity_mm2_per_s": 0.83, "isochoric_heat_capacity_MJ_per_m3_K": 2.21, "heat_carriers": {"median_free_path_nm": 13, "median_speed_km_per_s": 1.9, "median_lifetime_ps": 6.6, "percent_of_heat_capacity_that_carries_half_the_heat": 0.99}, "frequency_below_which_heat_is_carried_cm-1": {"50%": 40, "90%": 221}, "percent_of_heat_by_frequency_cm-1": {"0 to 50": 61, "50 to 100": 20, "100 to 150": 4, "150 to 200": 3, "200 to 250": 3, "250 to 300": 1, "300 to 350": 2, "350 to 400": 1, "400 to 450": 0, "over 450": 5}, "percent_of_heat_by_branch": {"1": 18, "2": 24, "3": 21, "4": 5, "5": 5, "6": 3, "7 to 78": 24}, "modes_that_carry_the_most_heat": [{"branch": 3, "at": "q = (0, 1/9, 0)", "equivalent_wavevectors": 2, "frequency_cm-1": 30, "speed_km_per_s": 3.9, "lifetime_ps": 28, "percent_of_heat": 4.5}, {"branch": 3, "at": "q = (0, 1/9, 1/5)", "equivalent_wavevectors": 4, "frequency_cm-1": 34, "speed_km_per_s": 3.6, "lifetime_ps": 15, "percent_of_heat": 3.3}, {"branch": 2, "at": "q = (0, 0, 1/5)", "equivalent_wavevectors": 2, "frequency_cm-1": 14, "speed_km_per_s": 2.5, "lifetime_ps": 60, "percent_of_heat": 2.7}, {"branch": 1, "at": "q = (0, 1/9, 1/5)", "equivalent_wavevectors": 4, "frequency_cm-1": 17, "speed_km_per_s": 2.5, "lifetime_ps": 23, "percent_of_heat": 2.4}, {"branch": 2, "at": "q = (0, 1/9, 1/5)", "equivalent_wavevectors": 4, "frequency_cm-1": 21, "speed_km_per_s": 2.2, "lifetime_ps": 25, "percent_of_heat": 2.1}, {"branch": 2, "at": "q = (0, 1/9, 0)", "equivalent_wavevectors": 2, "frequency_cm-1": 14, "speed_km_per_s": 1.9, "lifetime_ps": 50, "percent_of_heat": 2.0}, {"branch": 3, "at": "q = (1/3, 0, 0)", "equivalent_wavevectors": 2, "frequency_cm-1": 31, "speed_km_per_s": 3.6, "lifetime_ps": 12, "percent_of_heat": 1.9}, {"branch": 3, "at": "q = (1/3, 1/9, 0)", "equivalent_wavevectors": 4, "frequency_cm-1": 40, "speed_km_per_s": 3.1, "lifetime_ps": 10, "percent_of_heat": 1.9}], "heat_capacity_weighted_anharmonic_linewidth_percent_of_frequency": 3.7, "cubic_forces_at_classical_thermal_displacements_percent_of_harmonic": 15, "four_phonon_percent_of_heat_carrying_phonons_scattering": 15, "tunnelling_percent_of_conductivity": 24}, "structure": {"cell": {"a": 12.696, "b": 5.192, "c": 11.833, "beta": 99.71}, "sites": [["Zn", "8f", 0.2275, 0.2197, 0.3427], ["Te", "4e", 0, 0.8664, 0.25], ["Te", "8f", 0.1368, 0.2035, 0.0534], ["O", "8f", 0.0815, 0.0908, 0.3545], ["O", "8f", 0.1133, 0.1037, 0.6411], ["O", "8f", 0.1971, 0.388, 0.1863], ["O", "8f", 0.2355, 0.5179, 0.4624]], "relaxed_in": "r²SCAN", "starting_structure": "a measured one from the Crystallography Open Database"}, "ground_state": {"method": "r²SCAN", "program": "dft", "energy_above_hull_meV_per_atom": 0, "magnetic_order": "none"}, "notes_on_the_results": {"notes": ["The direction of the lowest principal value lies 38° from the normal to b and c.", "The conductivity would be 14% higher without four-phonon scattering, and unchanged in the relaxation-time approximation.", "Our own correction for the longest sound waves, which phono3py's mesh samples poorly, gives 11% of the conductivity.", "Tunnelling isn't calculated again for the mean values without four-phonon scattering, with one isotope of each element and in grains, but is held at 0.44 W/(m K).", "By the fitted force constants, the lowest optical mode at Γ is 46 cm⁻¹, moving the atoms mostly along b, with 53% of its kinetic energy on Te (28% on Te2 and 26% on Te1), 26% on Zn and 21% on O; and the lowest mode of the waves that double the cell, at q = (0, 0, 1/2), is 23 cm⁻¹, moving the atoms mostly along b, with 57% of its kinetic energy on Te (34% on Te2 and 22% on Te1), 22% on Zn and 21% on O. Under 40 cm⁻¹ the fit can be off by tens of cm⁻¹, and can hide a weak instability.", "A separate calculation of its harmonic spectrum, by frozen waves, found no imaginary mode at its own wavevectors."]}, "run_times": {"this_property": ["Drawing of randomly displaced supercells: 4 s on 4 vCPUs (AMD EPYC).", "r²SCAN single point, 72 runs: from 9 s (78 atoms, 3 k-points) to 33 s (130 atoms, 6 k-points) on 16 vCPUs (AMD EPYC), summing to 19 min.", "r²SCAN single point, 2 runs (78 atoms, 2 k-points): 19 to 20 s each on 4 vCPUs (AMD EPYC).", "r²SCAN DFPT permittivity and Born charges with their ground state (26 atoms, 24 k-points, further k-points of its own for the field's response): 16 s on 16 vCPUs (AMD EPYC).", "phono3py and FourPhonon, phonon Boltzmann transport with three-phonon scattering and randomly sampled four-phonon processes, after a fit of force constants to given forces (26 atoms, 270 three-phonon q-points): 10 min on 16 vCPUs (Intel Xeon).", "Together these used 7.9 vCPU-hours."]}}